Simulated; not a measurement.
{"material": "amorphous Al₂Mg₂O₅ on Ga₂AsP", "family": "amorphous insulators on silicon, germanium and other cubic channels", "design": {"channel": "Ga2AsP", "host": "Al", "guest": "Mg", "share": 0.5, "nitrogen": 0}, "what": "one cell of amorphous Al₂Mg₂O₅", "formula": "Al28Mg28O70", "method": "Quenched from the melt with the learned potential PET-MAD, which also gave the vibrations, and relaxed with its cell in r²SCAN (our DFT code). The gap with vibrations is from one snapshot, so its difference from the gap at rest is noisy. A gap is at Γ. It passes over one filled level for every 20 anions, and up to as many empty ones that are spread over fewer than ten atoms. The optical permittivity is from r²SCAN in VASP.", "check_against_measurements": {"summary": "This method failed its check, against internal photoemission from one group on 12 channels and photoemission from seven groups on silicon. Between channels, a change in the insulator's conduction edge over the channel's valence edge was 0.68 eV off (root mean square), where 0.5 was allowed and predicting no change gives 0.70. A change of insulator was 0.69 eV off for electrons, against 0.64, and 0.87 for holes, against 0.92. Without silica, both were about twice as far off as predicting no change. Against internal photoemission, the conduction edges of insulators other than silica lay 0.5 eV too low on silicon, on average, and 0.5 eV too high on germanium. Barriers for holes were 0.7 eV too high on average, and Al₂O₃'s and HfO₂'s on silicon 0.9 to 2.3 eV too high. Nine of the alloy channels weren't compared, SiGe among them. The channel's gap, which the barrier for electrons subtracts, is unchecked, as are the density, the permittivity and the bonds.", "properties": {}}, "caveats": ["By our own rule, a cell is partly crystallised if its cations' strongest Bragg peak is over half a perfect crystal's. Glassy ones have 0.15 to 0.4 of it, and some lie between.", "The hybrid's gaps of these glasses can miss those of real films by about 2 eV either way. Silica's is 9.9 eV against a measured 8.9 (Afanas'ev and Stesmans, 2000)."], "quench_ps": 14.1, "partly_crystallised": false, "density_g_cm3": 2.742, "optical_permittivity_zz": 2.629, "gap_ev": {"r2scan": 3.822, "hse06": 4.861, "dielectric_dependent_pbe0": 6.867, "dielectric_dependent_pbe0_with_vibrations": 6.646}, "cations": {"Al": {"anions_around": 4.179, "median_bond_angstrom": 1.771}, "Mg": {"anions_around": 4.357, "median_bond_angstrom": 2.015}}, "largest_force_left_ev_angstrom": 0.028, "structure_from_learned_potential": {"lattice_angstrom": [[11.545, 0.0, 0.0], [0.0, 11.545, 0.0], [0.0, 0.0, 11.545]], "sites_fractional": [["Mg", 0.2667, 0.8914, 0.9145], ["O", 0.5561, 0.8642, 0.3853], ["O", 0.1894, 0.3001, 0.8384], ["O", 0.862, 0.8646, 0.5005], ["O", 0.25, 0.6169, 0.9784], ["O", 0.1495, 0.7966, 0.8164], ["O", 0.1838, 0.1958, 0.3672], ["Mg", 0.5944, 0.7569, 0.0189], ["O", 0.6356, 0.4525, 0.98], ["Mg", 0.1388, 0.6107, 0.8562], ["O", 0.8358, 0.4793, 0.8514], ["O", 0.2548, 0.9219, 0.3558], ["O", 0.8965, 0.5988, 0.5458], ["O", 0.3505, 0.1891, 0.7202], ["Al", 0.6832, 0.5637, 0.8912], ["O", 0.5784, 0.8094, 0.6822], ["Mg", 0.8448, 0.6486, 0.262], ["Al", 0.9428, 0.4829, 0.4627], ["Mg", 0.7602, 0.9768, 0.9248], ["Mg", 0.4167, 0.5626, 0.2089], ["O", 0.8877, 0.3525, 0.5171], ["Mg", 0.6706, 0.3836, 0.1384], ["Mg", 0.4074, 0.5356, 0.944], ["Al", 0.9232, 0.9772, 0.4236], ["Mg", 0.2839, 0.3175, 0.4243], ["Mg", 0.8231, 0.912, 0.6646], ["Al", 0.1959, 0.5052, 0.5673], ["Mg", 0.3409, 0.9317, 0.2051], ["O", 0.4671, 0.5921, 0.6239], ["Al", 0.0775, 0.3032, 0.9407], ["Al", 0.5518, 0.6665, 0.727], ["Al", 0.5589, 0.9188, 0.7922], ["Mg", 0.4985, 0.8816, 0.5413], ["O", 0.0655, 0.991, 0.4761], ["Mg", 0.0923, 0.2665, 0.2463], ["Mg", 0.3458, 0.0195, 0.7113], ["Al", 0.9566, 0.7417, 0.5283], ["O", 0.2362, 0.0652, 0.181], ["O", 0.6937, 0.0157, 0.7488], ["O", 0.8636, 0.4785, 0.3261], ["Mg", 0.5702, 0.4424, 0.636], ["O", 0.9346, 0.1986, 0.2544], ["Al", 0.9269, 0.5363, 0.9609], ["O", 0.5826, 0.2595, 0.6515], ["Mg", 0.2141, 0.7444, 0.6697], ["O", 0.6426, 0.8739, 0.1809], ["Al", 0.5927, 0.976, 0.289], ["O", 0.1792, 0.5805, 0.6962], ["O", 0.675, 0.2335, 0.8696], ["O", 0.3105, 0.8414, 0.0693], ["Mg", 0.0094, 0.0414, 0.8804], ["Al", 0.4041, 0.3031, 0.1123], ["O", 0.1079, 0.7732, 0.54], ["Al", 0.3368, 0.2656, 0.8568], ["Al", 0.9143, 0.2187, 0.5796], ["O", 0.8595, 0.8028, 0.1756], ["O", 0.5635, 0.454, 0.2548], ["O", 0.6721, 0.5654, 0.7293], ["O", 0.9067, 0.5746, 0.1099], ["Mg", 0.8961, 0.7515, 0.0184], ["O", 0.2187, 0.9713, 0.624], ["O", 0.3605, 0.4457, 0.0826], ["Al", 0.2107, 0.881, 0.4927], ["Al", 0.2148, 0.1231, 0.0461], ["O", 0.468, 0.0451, 0.2541], ["O", 0.2754, 0.5771, 0.4587], ["O", 0.1122, 0.2364, 0.0744], ["Mg", 0.3411, 0.1343, 0.3145], ["Al", 0.5736, 0.3218, 0.9378], ["Al", 0.2261, 0.7208, 0.0943], ["Mg", 0.1911, 0.4901, 0.0959], ["O", 0.4267, 0.2239, 0.4605], ["O", 0.3375, 0.2092, 0.0018], ["O", 0.0777, 0.4329, 0.2162], ["O", 0.6231, 0.4525, 0.4791], ["Mg", 0.7543, 0.3747, 0.421], ["O", 0.6947, 0.257, 0.3244], ["O", 0.8153, 0.0417, 0.0712], ["Al", 0.9943, 0.808, 0.8089], ["O", 0.9788, 0.9551, 0.2812], ["Mg", 0.8446, 0.5983, 0.7096], ["O", 0.5101, 0.6917, 0.1521], ["O", 0.2607, 0.3715, 0.5794], ["Mg", 0.1308, 0.038, 0.3188], ["O", 0.8391, 0.3521, 0.101], ["O", 0.9952, 0.704, 0.3453], ["O", 0.6213, 0.8915, 0.9252], ["Mg", 0.144, 0.5927, 0.3396], ["O", 0.4802, 0.6438, 0.375], ["Al", 0.395, 0.6528, 0.5012], ["O", 0.8218, 0.2192, 0.698], ["O", 0.5491, 0.2736, 0.08], ["Al", 0.6824, 0.1707, 0.7299], ["O", 0.6933, 0.6598, 0.3223], ["O", 0.7444, 0.0224, 0.3032], ["Al", 0.6003, 0.5494, 0.367], ["Mg", 0.1921, 0.2616, 0.6741], ["O", 0.4476, 0.3697, 0.8612], ["O", 0.0547, 0.1809, 0.6283], ["O", 0.4842, 0.0323, 0.6138], ["O", 0.2483, 0.6191, 0.2084], ["O", 0.9834, 0.9726, 0.7216], ["O", 0.3729, 0.2937, 0.2595], ["O", 0.5277, 0.6404, 0.8776], ["Al", 0.7871, 0.9376, 0.1773], ["Al", 0.462, 0.1823, 0.6001], ["O", 0.0827, 0.7713, 0.1142], ["Al", 0.9281, 0.4421, 0.1871], ["Al", 0.0795, 0.03, 0.6206], ["O", 0.3437, 0.7922, 0.549], ["Al", 0.5785, 0.7522, 0.2758], ["O", 0.9147, 0.8926, 0.9128], ["O", 0.0582, 0.4535, 0.9613], ["O", 0.8653, 0.1163, 0.4706], ["Mg", 0.83, 0.3072, 0.8489], ["O", 0.9556, 0.2112, 0.9139], ["O", 0.9789, 0.6637, 0.89], ["Mg", 0.5286, 0.3011, 0.3396], ["O", 0.4084, 0.9238, 0.8237], ["Mg", 0.8986, 0.1906, 0.0862], ["Al", 0.0039, 0.8118, 0.234], ["O", 0.7472, 0.6772, 0.9656], ["O", 0.1724, 0.0381, 0.9282], ["Al", 0.8094, 0.1602, 0.3283], ["O", 0.9052, 0.7596, 0.6921], ["O", 0.0886, 0.4801, 0.4602]]}, "structure_after_r2scan": {"lattice_angstrom": [[11.503, -0.001, 0.222], [-0.001, 11.725, -0.117], [0.222, -0.117, 11.482]], "sites_fractional": [["Mg", 0.2669, 0.8899, 0.913], ["O", 0.555, 0.8601, 0.387], ["O", 0.1876, 0.2959, 0.8405], ["O", 0.865, 0.8648, 0.5033], ["O", 0.2483, 0.6118, 0.9821], ["O", 0.1513, 0.7943, 0.8151], ["O", 0.1783, 0.1895, 0.3602], ["Mg", 0.5881, 0.7602, 0.0227], ["O", 0.624, 0.4603, 0.9747], ["Mg", 0.1414, 0.6112, 0.8581], ["O", 0.8341, 0.4803, 0.8504], ["O", 0.2577, 0.9133, 0.35], ["O", 0.8966, 0.6004, 0.5417], ["O", 0.3515, 0.1922, 0.7159], ["Al", 0.6816, 0.5691, 0.8912], ["O", 0.5805, 0.8113, 0.6848], ["Mg", 0.8505, 0.6498, 0.2624], ["Al", 0.9456, 0.4842, 0.4562], ["Mg", 0.7578, 0.976, 0.926], ["Mg", 0.4125, 0.5646, 0.2221], ["O", 0.8994, 0.3508, 0.5092], ["Mg", 0.6635, 0.4003, 0.129], ["Mg", 0.4104, 0.5367, 0.9519], ["Al", 0.9296, 0.9746, 0.4269], ["Mg", 0.2771, 0.311, 0.4187], ["Mg", 0.8271, 0.9108, 0.6687], ["Al", 0.1936, 0.5043, 0.5642], ["Mg", 0.3484, 0.9278, 0.197], ["O", 0.4691, 0.5947, 0.6321], ["Al", 0.074, 0.2992, 0.9464], ["Al", 0.5541, 0.671, 0.731], ["Al", 0.5607, 0.9205, 0.7967], ["Mg", 0.5009, 0.8811, 0.5461], ["O", 0.0711, 0.9832, 0.4786], ["Mg", 0.0805, 0.2588, 0.2451], ["Mg", 0.3471, 0.0235, 0.7095], ["Al", 0.9575, 0.741, 0.5212], ["O", 0.2445, 0.0591, 0.1737], ["O", 0.6926, 0.0191, 0.7509], ["O", 0.8617, 0.4801, 0.326], ["Mg", 0.5741, 0.4462, 0.6402], ["O", 0.9206, 0.1992, 0.2515], ["Al", 0.927, 0.5337, 0.9582], ["O", 0.5855, 0.2588, 0.647], ["Mg", 0.2121, 0.7392, 0.6639], ["O", 0.6415, 0.8691, 0.1794], ["Al", 0.5906, 0.9701, 0.2922], ["O", 0.1744, 0.5801, 0.6948], ["O", 0.6738, 0.2399, 0.8654], ["O", 0.3179, 0.8345, 0.0621], ["Mg", 0.0089, 0.0392, 0.8873], ["Al", 0.3998, 0.307, 0.1111], ["O", 0.1155, 0.7635, 0.5261], ["Al", 0.3357, 0.2677, 0.8545], ["Al", 0.9205, 0.2191, 0.5734], ["O", 0.8613, 0.806, 0.176], ["O", 0.5645, 0.4503, 0.2631], ["O", 0.6754, 0.5721, 0.7309], ["O", 0.9051, 0.5731, 0.1088], ["Mg", 0.8894, 0.7483, 0.0173], ["O", 0.2206, 0.9704, 0.6239], ["O", 0.3584, 0.4491, 0.0918], ["Al", 0.2146, 0.8808, 0.4913], ["Al", 0.2173, 0.1206, 0.0429], ["O", 0.4702, 0.0399, 0.2534], ["O", 0.2853, 0.5776, 0.4659], ["O", 0.1096, 0.226, 0.0731], ["Mg", 0.342, 0.1329, 0.3061], ["Al", 0.5701, 0.327, 0.9338], ["Al", 0.2298, 0.7197, 0.096], ["Mg", 0.187, 0.494, 0.1065], ["O", 0.4226, 0.2248, 0.4584], ["O", 0.3378, 0.2125, 0.9991], ["O", 0.0693, 0.4187, 0.207], ["O", 0.6361, 0.4636, 0.4863], ["Mg", 0.7574, 0.3708, 0.423], ["O", 0.6882, 0.245, 0.3481], ["O", 0.8103, 0.0404, 0.0713], ["Al", 0.9963, 0.8057, 0.8099], ["O", 0.9844, 0.9577, 0.2815], ["Mg", 0.8492, 0.6009, 0.7091], ["O", 0.5051, 0.6897, 0.1572], ["O", 0.246, 0.3688, 0.5729], ["Mg", 0.1376, 0.0308, 0.3155], ["O", 0.8283, 0.3556, 0.1], ["O", 0.9918, 0.7147, 0.346], ["O", 0.6205, 0.8902, 0.9267], ["Mg", 0.1542, 0.633, 0.3671], ["O", 0.4871, 0.642, 0.3808], ["Al", 0.4023, 0.6528, 0.5099], ["O", 0.8244, 0.2217, 0.6932], ["O", 0.5471, 0.2827, 0.0777], ["Al", 0.6838, 0.1728, 0.7259], ["O", 0.6951, 0.658, 0.3141], ["O", 0.7407, 0.0164, 0.3054], ["Al", 0.6083, 0.5485, 0.3702], ["Mg", 0.1914, 0.2603, 0.6752], ["O", 0.4449, 0.3724, 0.8595], ["O", 0.0573, 0.1784, 0.6252], ["O", 0.4855, 0.0355, 0.6041], ["O", 0.2442, 0.6265, 0.2167], ["O", 0.9842, 0.9734, 0.7256], ["O", 0.3711, 0.2909, 0.2586], ["O", 0.5249, 0.6463, 0.8814], ["Al", 0.7842, 0.9357, 0.1755], ["Al", 0.4656, 0.1828, 0.5938], ["O", 0.0872, 0.7732, 0.1119], ["Al", 0.923, 0.4405, 0.1834], ["Al", 0.0814, 0.0302, 0.6228], ["O", 0.3468, 0.7916, 0.5518], ["Al", 0.5785, 0.7476, 0.2777], ["O", 0.9123, 0.8884, 0.915], ["O", 0.0538, 0.4482, 0.96], ["O", 0.8706, 0.1117, 0.4708], ["Mg", 0.8322, 0.3082, 0.8457], ["O", 0.9511, 0.2106, 0.9162], ["O", 0.9781, 0.6611, 0.8886], ["Mg", 0.5277, 0.2947, 0.3345], ["O", 0.41, 0.9333, 0.8228], ["Mg", 0.8808, 0.1933, 0.087], ["Al", 0.0039, 0.8165, 0.2308], ["O", 0.7422, 0.6791, 0.9697], ["O", 0.1741, 0.0348, 0.9258], ["Al", 0.8034, 0.1517, 0.3357], ["O", 0.912, 0.7602, 0.691], ["O", 0.0917, 0.4972, 0.4524]]}, "run_times": ["r²SCAN and HSE06 on the channel's crystal in our DFT code (8 atoms): 49 s on 16 vCPUs (AMD EPYC).", "melt, quench and vibrations of the glass with PET-MAD, 6 runs (126 atoms): 1,269 to 2,663 s each on 4 vCPUs (AMD EPYC, Intel Xeon).", "r²SCAN relaxation of the glass in our DFT code, 6 runs (126 atoms): 90 to 244 s each on 16 vCPUs (AMD EPYC, Intel Xeon).", "levels of the glass in our DFT code, once with HSE06 and twice with dielectric-dependent PBE0, 6 runs (126 atoms): 185 to 324 s each on 16 vCPUs (AMD EPYC).", "melt and quench of the insulator on the channel with PET-MAD, 10 runs (253 atoms): 634 to 1,503 s each on 16 vCPUs (AMD EPYC, Intel Xeon).", "r²SCAN relaxation of the stack in our DFT code, 10 runs (253 atoms): 143 to 436 s each on 16 vCPUs (AMD EPYC, Intel Xeon)."]}